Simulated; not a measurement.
{"formula": "PbMgCdO4", "space_group": "Imma", "property": "refractive index and optical absorption", "method": {"name": "r²SCAN by independent particles, moved to HSE06's gap, without excitons, local fields, phonons or spin–orbit coupling", "program": "dft", "known_error": "In our tests on 54 crystals with direct gaps over 1.2 eV, it missed the refractive index measured below the gap by 3% on average, while Abbe numbers were about a quarter too high, and absorption near the edge was often only half the measured."}, "notes": ["If p, d or f levels of Pb form a band edge, spin–orbit coupling mixes them, which can brighten a weak or forbidden transition, though not one that parity forbids, and can shrink the spread between polarisations.", "The onsets share the error of HSE06's gap. In our tests on 31 oxides and halides of Zn, Cd, Ga, In, Ge, Sn or Sb, HSE06's gap was nearly always narrower than the measured one, by 0.55 eV on average.", "The remaining notes are on the crystal's structure and ground state.", "The gap of an oxide of Zn, Cd, In or tetravalent Sn in r²SCAN is often half the real one."], "caution": "Some of these results are doubtful; see the notes after them.", "values": {"refractive_index_at_long_wavelengths": 2.1, "electronic_permittivity": 4.39, "refractive_index_at_589_nm": 2.31, "refractive_index_at_589_nm_by_polarisation": {"along a": 2.29, "along b": 2.31, "along c": 2.33}, "birefringence_at_long_wavelengths": 0.107, "birefringence_at_589_nm": 0.042, "abbe_number": null, "onset_of_direct_absorption_at_1_per_μm_eV": 2.19, "onset_above_band_gap_eV": 0.17, "onset_of_direct_absorption_at_10_per_μm_eV": 3.0, "direct_absorption_at_589_nm_per_μm": 0.14, "efficiency_of_an_ideal_solar_cell_0.5_μm_thick_by_direct_absorption_percent": 17.4}, "structure": {"cell": {"a": 6.329, "b": 6.625, "c": 8.975}, "sites": [["Pb", "4a", 0, 0, 0], ["Mg", "4c", 0.25, 0.25, 0.25], ["Cd", "4e", 0, 0.25, 0.6416], ["O", "8h", 0, 0.0352, 0.2362], ["O", "8i", 0.2309, 0.25, 0.0129]], "relaxed_in": "r²SCAN", "starting_structure": "a calculated one from the Alexandria database"}, "ground_state": {"method": "r²SCAN", "program": "dft", "energy_above_hull_meV_per_atom": 2, "magnetic_order": "none"}, "notes_on_the_results": {"notes": ["Every transition is moved up by 0.79 eV, which makes the least direct gap 2.03 eV, as in HSE06. That is also its band gap.", "The transition across r²SCAN's least direct gap, at Γ, is forbidden or nearly so: its Kane energy 2|p|²/m is under 0.01 eV. The first transition at that point whose mean Kane energy is 1 eV or more lies 0.14 eV higher.", "Some polarisation reaches 1 per μm at 2.15 eV, and at 2.35 eV all of them do, a spread of 0.20 eV. By axis, it is first reached at 2.15 eV along a, 2.24 eV along b and 2.35 eV along c.", "Up to 9 eV, the mean ε₂, smoothed by 0.1 eV, has peaks of 3.3 at 6.1 eV and 4.4 at 7.0 eV.", "Light of 589 nm lies above the direct gap, so the index there is the real part of a complex one, which we haven't tested and which can change fast with the wavelength. The mean index rises by 0.1203 from 656 to 486 nm, for an Abbe number of 10.9, which doesn't count, since the crystal absorbs at or near those wavelengths.", "Sunlight (AM1.5G) offers 14.0 mA/cm² above the band gap of 2.03 eV, of which a film 500 nm thick on a mirror, with no reflection at its front, absorbs 11.0. With only the radiative loss of a perfect absorber with that gap, a film's efficiency would be 17.4%."]}, "run_times": {"this_property": ["HSE06 single point with band energies (14 atoms, 75 k-points, bands at 6 k-points): 25 s on 16 vCPUs (AMD EPYC).", "r²SCAN single point with independent-particle optics (14 atoms, 108 k-points, 54-point k-mesh for the optics, 110 bands, k·p interpolation between the k-points): 56 s on 4 vCPUs (AMD EPYC).", "r²SCAN single point with independent-particle optics (14 atoms, 108 k-points, 1 k-point for the optics, 19 empty bands): 12 s on 4 vCPUs (AMD EPYC).", "Together these used 11 vCPU-minutes."]}}